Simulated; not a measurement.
{"formula": "Cu3RuF8", "space_group": "P2_1", "property": "magnetic ground state among collinear orders", "method": {"name": "r²SCAN+U (U = 3 eV on Cu)", "program": "dft", "known_error": "It can choose the wrong order, or give one to a crystal that really has none, and on three antiferromagnets of divalent Cu in our tests, r²SCAN with a U made the strongest coupling 1.3 to 1.9 times the measured one. Its competing phases and elements may have used any of our builds. Put on one zero, their energies agreed within 0.13 meV per atom in nine of ten, but about one magnetic run in fifty ended in another state."}, "notes": ["The moments are spins alone, and a site's is that within a sphere whose radius is about 0.4 of its atom's shortest bond. That holds only a third to three quarters of a 4d or 5d ion's spin.", "A label such as Cu2 counts that element's sites, in the structure's order.", "With a U, an order of the d orbitals can distort a crystal far more than it really does."], "caution": "Some of these results are doubtful; see the notes after them.", "structure": {"cell": {"a": 4.524, "b": 10.306, "c": 6.386, "beta": 90.75}, "sites": [["Cu", "2a", 0.2173, 0, 0.2538], ["Cu", "2a", 0.2517, 0.7344, 0.0299], ["Cu", "2a", 0.2774, 0.4617, 0.2157], ["Ru", "2a", 0.2544, 0.7351, 0.532], ["F", "2a", 0.0043, 0.5786, 0.5174], ["F", "2a", 0.0186, 0.8283, 0.3117], ["F", "2a", 0.0358, 0.8039, 0.7804], ["F", "2a", 0.0504, 0.5726, 0.014], ["F", "2a", 0.4447, 0.8998, 0.048], ["F", "2a", 0.461, 0.664, 0.2835], ["F", "2a", 0.4916, 0.1515, 0.245], ["F", "2a", 0.4926, 0.8944, 0.5427]], "relaxed_in": "r²SCAN+U (U = 3 eV on Cu)", "starting_structure": "a calculated one from the Alexandria database"}, "values": {"magnetic_order": "ferromagnetic", "kind_of_order_is_decided_in_this_method": false, "net_moment_μB_per_formula_unit": 3.0, "magnetisation_T": 0.23, "site_moments_μB": {"Cu2": 0.69, "Cu1": 0.6, "Cu3": 0.26, "Ru": 0.7, "F5": 0.09, "F4": 0.06, "F8": 0.06, "F1": 0.08, "F2": 0.04, "F7": 0.04, "F6": 0.06, "F3": 0.06}, "spin_polarisation_at_fermi_level_percent": -100, "whole_band_gap_of_the_insulating_spin_eV": 2.64}, "ground_state": {"method": "r²SCAN+U", "program": "dft", "energy_above_hull_meV_per_atom": 92}, "notes_on_the_results": {"notes": ["By their coarse meshes of k-points, the list's energies can be several meV off.", "The runs in the list of orders had another structure, spin state or filling of the orbitals than the ground state, so their energies don't measure the coupling of its spins.", "The polarisation is averaged over about 0.1 eV, and is negative since it favours the minority spin.", "The crystal's relaxation began in space group C222 with 12 atoms in the primitive cell, and didn't keep that symmetry.", "The magnetic order is undecided, since an order that lay near or below parallel spins in rougher runs has no final run on this structure. The values are for the lowest that has one.", "This is the lowest state found from 22 collinear starts. The list's distances and energies, per magnetic atom, are from rougher runs with fewer k-points, on one structure from earlier in the search, far from the final one. With the two compared states relaxed and with the full k-points, the best other state (spins opposed in half of the Cu–Ru pairs at 3.19 Å, all of Cu–Cu at 4.05 Å and half at 5.64 Å) lies 9.6 meV per magnetic atom higher. The list leaves out further states, from +9.0 up. The atoms that count as magnetic here are 2/3 of the Cu and all of the Ru.", "Parallel spins gain 195 meV per magnetic atom by a distortion that changes the crystal's symmetry, to which an opposed order led.", "Another order, which lay 3.1 meV per magnetic atom below parallel spins in the rougher runs, has no final run on this state's structure. So their lead may be smaller.", "The electrons with a U may settle in several states, and this is the lowest that a search found in this cell. The orbitals with a U have less symmetry than the starting structure, and the atoms were free to follow.", "The ground state's Fermi level lies about 0.2 eV above a gap of about 0.3 eV, with 2 electrons between them for every 24 atoms. It is a half-metal, with its gap in the majority spin.", "The crystal comes out as a metal with its U, which suits insulators: a U favours moments, and an order of charges or orbitals that would open a gap can be missed.", "The ground state leaves out spin–orbit coupling, which is strong on Ru, and can change or remove the moments, and with them the order and any gap."]}}